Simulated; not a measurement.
{"formula": "Mn2VO5", "space_group": "C2/c", "property": "phonon spectrum", "method": {"name": "harmonic phonons by finite displacements in r²SCAN+U", "program": "The DFT code for the forces and phonopy 4.13 for the interpolation, with our own scripts for the force constants and sums", "known_error": "In our tests of r²SCAN on magnetic insulators, mostly with a U, the highest optical frequency at Γ, without any longitudinal shift, was typically 1% from the measured one and at worst 35% (17 crystals), and the entropy, which lacks the spins' part, up to 22% too low (4)."}, "notes": ["The force constants are from frozen waves at 6 distinct wavevectors, on a superlattice that is at least 11 Å across.", "The LO–TO splitting is from Born charges and ε∞ found by perturbation theory with PBEsol+U, on the crystal as relaxed in PBEsol+U, with a U of 3.9 eV on Mn and 2.4 eV on V, so the longitudinal modes and the highest frequency are less sure than the rest.", "The optical frequencies at Γ are without the shift of the longitudinal modes.", "The sums over the modes are given whether or not the crystal survives to each temperature, and leave out anharmonicity, thermal expansion and the spins' part.", "An instability between the calculated wavevectors could be missed, as could a weak one to a uniform strain.", "The Debye temperature is that of a Debye spectrum with the same mean frequency, and can lie far from the usual one, which rests on the sound waves.", "The dispersion's lines are in the reciprocal axes of the conventional cell, and run from Γ up to the wave that doubles the primitive cell. A point with * is interpolated, which is least sure for the lowest branches, and can make a real mode imaginary. At ζ = 0 the longitudinal modes have their shift for that direction.", "Wavevectors q are in the reciprocal axes of the conventional cell. After ≡ comes the shortest equivalent one.", "The remaining notes are on the crystal's structure and ground state.", "In our tests on oxides, the gap in r²SCAN with a U missed measured ones by 0.5 eV on average, and was about as often too wide as too narrow.", "r²SCAN+U can choose the wrong magnetic order, or give one to a crystal that really has none."], "structure": {"cell": {"a": 7.706, "b": 8.265, "c": 7.169, "beta": 120.38}, "sites": [["Mn", "4a", 0, 0, 0], ["Mn", "4c", 0.25, 0.25, 0], ["V", "4e", 0, 0.3857, 0.25], ["O", "4e", 0, 0.9052, 0.25], ["O", "8f", 0.0181, 0.2627, 0.072], ["O", "8f", 0.2086, 0.4884, 0.8657]], "relaxed_in": "r²SCAN+U (U = 1.7 eV on Mn and 1 eV on V)", "starting_structure": "a calculated one from the Alexandria database"}, "values": {"has_imaginary_modes": false, "highest_frequency_cm-1": 909, "optical_frequencies_at_gamma_cm-1": [84, 97, 100, 105, 120, 140, 141, 142, 182, 183, 204, 222, 222, 223, 240, 271, 282, 287, 294, 297, 302, 308, 324, 337, 345, 356, 366, 379, 394, 406, 408, 419, 436, 437, 468, 502, 525, 760, 760, 766, 782, 835, 857, 873, 882], "highest_longitudinal_frequency_at_gamma_cm-1": 908, "frequencies_at_zone_boundary_cm-1": {"q = (1/2, 1/2, 1/2)": [64, 78, 90, 102, 112, 115, 138, 148, 150, 159, 175, 196, 198, 204, 207, 214, 238, 239, 254, 261, 286, 288, 300, 307, 319, 326, 330, 354, 355, 361, 362, 380, 397, 412, 425, 432, 458, 461, 531, 546, 764, 766, 797, 806, 837, 864, 880, 907], "q = (0, 0, 1/2)": [69, 69, 99, 99, 106, 106, 117, 117, 147, 147, 159, 159, 171, 171, 207, 207, 244, 244, 259, 259, 298, 298, 310, 310, 337, 337, 351, 351, 370, 370, 377, 377, 400, 400, 415, 415, 456, 456, 556, 556, 758, 758, 781, 781, 867, 867, 885, 885], "q = (1/2, 1/2, 0)": [70, 84, 96, 102, 105, 116, 136, 139, 145, 155, 177, 194, 202, 204, 205, 214, 238, 242, 265, 267, 267, 277, 298, 301, 317, 319, 336, 351, 366, 370, 377, 390, 397, 407, 415, 428, 439, 484, 514, 541, 765, 765, 793, 820, 843, 864, 877, 904], "q = (1, 0, 0) ≡ (0, 1, 0)": [71, 94, 110, 126, 131, 137, 155, 165, 169, 172, 186, 187, 196, 198, 215, 231, 236, 251, 261, 267, 274, 280, 280, 303, 314, 319, 321, 327, 345, 354, 388, 390, 414, 415, 417, 421, 435, 462, 512, 528, 759, 775, 832, 836, 842, 870, 871, 884], "q = (1, 0, 1/2)": [86, 86, 107, 107, 148, 148, 170, 170, 176, 176, 183, 183, 198, 198, 201, 201, 240, 240, 272, 272, 275, 275, 289, 289, 331, 331, 341, 341, 346, 346, 368, 368, 404, 404, 416, 416, 452, 452, 531, 531, 765, 765, 827, 827, 868, 868, 874, 874]}, "dispersion_cm-1": {"(ζ, 0, 0)": {"ζ = 0": [0, 0, 0, 84, 100, 104, 112, 120, 141, 141, 142, 182, 183, 204, 222, 222, 223, 240, 271, 282, 287, 297, 297, 302, 308, 324, 345, 354, 356, 366, 379, 394, 406, 408, 436, 437, 445, 468, 512, 525, 760, 761, 782, 835, 857, 873, 882, 890], "ζ = 1/2*": [77, 93, 95, 115, 116, 125, 128, 140, 146, 161, 170, 182, 188, 194, 202, 218, 226, 243, 263, 271, 274, 289, 295, 308, 315, 318, 345, 345, 364, 368, 380, 389, 393, 406, 414, 426, 440, 481, 511, 545, 762, 767, 797, 836, 857, 862, 873, 886], "ζ = 1": [71, 94, 110, 126, 131, 137, 155, 165, 169, 172, 186, 187, 196, 198, 215, 231, 236, 251, 261, 267, 274, 280, 280, 303, 314, 319, 321, 327, 345, 354, 388, 390, 414, 415, 417, 421, 435, 462, 512, 528, 759, 775, 832, 836, 842, 870, 871, 884]}, "(0, ζ, 0)": {"ζ = 0": [0, 0, 0, 84, 97, 104, 105, 121, 140, 141, 142, 182, 184, 204, 222, 223, 226, 265, 271, 282, 289, 294, 297, 302, 308, 337, 341, 345, 364, 366, 379, 394, 406, 419, 427, 436, 437, 473, 502, 525, 760, 761, 766, 835, 848, 857, 873, 907], "ζ = 1/2*": [62, 73, 83, 112, 119, 122, 130, 137, 143, 156, 165, 180, 183, 201, 225, 233, 237, 244, 257, 277, 280, 291, 297, 304, 310, 332, 333, 338, 350, 361, 389, 390, 407, 412, 417, 430, 438, 468, 508, 526, 757, 774, 795, 842, 842, 859, 872, 900], "ζ = 1": [71, 94, 110, 126, 131, 137, 155, 165, 169, 172, 186, 187, 196, 198, 215, 231, 236, 251, 261, 267, 274, 280, 280, 303, 314, 319, 321, 327, 345, 354, 388, 390, 414, 415, 417, 421, 435, 462, 512, 528, 759, 775, 832, 836, 842, 870, 871, 884]}, "(0, 0, ζ)": {"ζ = 0": [0, 0, 0, 84, 100, 104, 111, 120, 141, 142, 142, 182, 183, 204, 222, 222, 238, 240, 277, 282, 287, 295, 297, 302, 308, 324, 338, 347, 356, 366, 379, 397, 406, 408, 419, 436, 437, 468, 525, 589, 760, 761, 776, 782, 857, 873, 882, 886], "ζ = 1/4*": [44, 50, 73, 88, 99, 104, 115, 117, 138, 149, 152, 169, 176, 195, 213, 215, 237, 238, 270, 274, 294, 295, 304, 308, 316, 331, 347, 353, 356, 370, 377, 394, 396, 407, 417, 428, 442, 465, 535, 579, 759, 759, 777, 782, 860, 872, 884, 886], "ζ = 1/2": [69, 69, 99, 99, 106, 106, 117, 117, 147, 147, 159, 159, 171, 171, 207, 207, 244, 244, 259, 259, 298, 298, 310, 310, 337, 337, 351, 351, 370, 370, 377, 377, 400, 400, 415, 415, 456, 456, 556, 556, 758, 758, 781, 781, 867, 867, 885, 885]}}, "density_of_states": {"bin_width_cm-1": 50, "percent_of_modes": [0, 6, 11, 11, 9, 10, 11, 10, 8, 3, 4, 0, 0, 0, 0, 6, 4, 7, 1]}, "mean_frequency_cm-1": 366, "mean_frequency_by_element_cm-1": {"Mn": 221, "V": 420, "O": 414}, "debye_temperature_of_the_mean_frequency_K": 703, "widest_gap_cm-1": 160, "branch_groups": [{"branches": 38, "range_cm-1": [0, 485], "kinetic_energy_percent": {"O": 58, "Mn": 31, "V": 11}}, {"branches": 2, "range_cm-1": [502, 597], "kinetic_energy_percent": {"O": 86}}, {"branches": 8, "range_cm-1": [757, 909], "kinetic_energy_percent": {"O": 77, "V": 23}}], "zero_point_energy_meV_per_atom": 68.1, "vibrational_free_energy_meV_per_atom": {"50 K": 68, "100 K": 67, "200 K": 57, "298 K": 41, "600 K": -46, "1000 K": -216}, "vibrational_entropy_J_per_K_mol_atoms": {"50 K": 1.1, "100 K": 4.7, "200 K": 12.8, "298 K": 19.7, "600 K": 34.5, "1000 K": 46.6}, "isochoric_heat_capacity_J_per_K_mol_atoms": {"50 K": 2.8, "100 K": 8.1, "200 K": 15.3, "298 K": 18.9, "600 K": 22.9, "1000 K": 24.2}, "isochoric_specific_heat_at_298_K_J_per_g_K": 0.629, "mean_on_site_force_constant_N_per_m": {"Mn": 203, "V": 764, "O": 216}, "rms_displacement_along_one_axis_at_298_K_Å": {"Mn": 0.083, "V": 0.068, "O": 0.098}, "rms_displacement_along_one_axis_at_0_K_Å": {"Mn": 0.043, "V": 0.037, "O": 0.061}, "rms_displacement_by_axis_at_298_K_Å": {"Mn": {"a": 0.072, "b": 0.077, "c": 0.089}, "V": {"a": 0.063, "b": 0.066, "c": 0.071}, "O": {"a": 0.091, "b": 0.095, "c": 0.102}}}, "ground_state": {"method": "r²SCAN+U", "program": "dft", "energy_above_hull_meV_per_atom": 35, "magnetic_order": "antiferromagnetic"}, "notes_on_the_results": {"notes": ["The zone's boundary is listed only where a wave doubles the cell. The softest mode there has 55% of its kinetic energy on Mn, 30% on O and 14% on V. Mn moves furthest.", "The forces are those of its calculated antiferromagnetic order at 0 K."]}, "run_times": {"this_property": ["r²SCAN+U single point, 124 runs (spin-polarised): from 35 s (16 atoms, 288 k-points) to 5.8 min (32 atoms, 144 k-points) on 16 vCPUs, summing to 3.6 h.", "PBEsol+U single point, 4 runs (16 atoms, spin-polarised): from 9 s (32 k-points, light settings) to 35 s (45 k-points) on 4 vCPUs, summing to 72 s.", "PBEsol+U single point (16 atoms, 180 k-points, spin-polarised): 27 s on 16 vCPUs (Intel Xeon).", "PBEsol+U search for the lowest filling of the orbitals, 2 runs (16 atoms, 18 k-points, spin-polarised, light settings): 7 to 12 s each on 4 vCPUs.", "PBEsol+U relaxation (16 atoms, 45 k-points, spin-polarised, 6 steps): 15 s on 16 vCPUs (AMD EPYC).", "PBEsol+U single point with band energies, 3 runs (16 atoms, 180 k-points, spin-polarised): from 14 s (bands at 67 k-points) to 38 s (bands at 30 k-points) on 16 vCPUs, summing to 85 s.", "PBEsol+U DFPT permittivity and Born charges with their ground state (16 atoms, 128 k-points, further k-points of its own for the field's response, spin-polarised): 1.8 min on 16 vCPUs (AMD EPYC).", "phonopy, phonon spectrum and thermal properties from given force constants (16 atoms): 5 s on 4 vCPUs (AMD EPYC).", "phonopy, phonon density of states from given force constants (16 atoms): 3 s on 4 vCPUs (AMD EPYC).", "phonopy, phonon dispersion from given force constants (16 atoms): 2 s on 4 vCPUs (AMD EPYC).", "Together these used 59 vCPU-hours."]}}